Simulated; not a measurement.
{"material": "amorphous Sb₁₄In₇Ge₅Se₇₄", "family": "infrared chalcogenide glasses", "design": {"base": "Se", "second": "Sb", "second_percent": 14, "third": "Ge", "third_percent": 5, "fourth": "In", "fourth_percent": 7}, "nominal_atomic_percent": {"Ge": 5.0, "In": 7.0, "Sb": 14.0, "Se": 74.0}, "method": "A learned potential (a NEP) cooled 6 melts of about 100 atoms (starting temperature 1200 K) at 0.7 K/ps, under 0.3 GPa, and another, PET-MAD, annealed them. r²SCAN+rVV10 then relaxed each glass's atoms and volume at 0 K. The melts were cooled under a load, which was chosen to bring six trial glasses near their measured densities. So fast a quench leaves more disorder than a real glass has, and the composition may really crystallise or unmix. VASP then calculated the cells in r²SCAN+rVV10 at one k-point, without spin. A cell counts as relaxed if no force is over 0.15 eV/Å. A learned potential proposes how the ions follow a strain or a field, and directions in which it slides are pinned. That can leave one cell's modulus a fifth too high. The moduli are Voigt's averages, an upper bound. Neighbours are counted within 0.4 Å of the sum of their covalent radii but not across four-membered rings, and their means are over the atoms. The mean bond length averages each kind of bond's median. The formation energy is from the elements' crystals and molecules, whose runs had their own cutoff and k-meshes, with no correction. The electrons' responses are plain r²SCAN's. The spectrum is of independent electrons on a finer mesh, with the empty bands raised by HSE06's shift. Tauc's line is fitted where α is 100,000 to 400,000 per cm. The index is at 1550 nm, from that spectrum alone. The index leaves out the defects' absorption, below the Tauc gap or under 0.25 eV in r²SCAN. A nearly gapless cell's index can be a fifth from the others'.", "check_against_measurements": {"summary": "Against measurements on chalcogenide films and glasses, this method's mean error, and its root-mean-square error in a change, were: density 3% low and 4% (32 cases, and 1 with no value); Young's modulus 14% low and 20% (32 cases); index 7% high and 11% (18 cases); dielectric constant κ 4% high and 24% (8 cases, and 2 with no value); Tauc gap 22% low and 29% (27 cases). Over amorphous materials of all sorts, they were 1% high and 2% for 50 bond lengths, and 1% high and 13% for 53 coordination numbers. Between like materials the Tauc gap did no better than predicting no change. There were too few cases to judge dielectric constant κ. No formation energy or thermal conductivity was compared.", "properties": {"density": {"bar": "met", "least_change_taken_as_resolved": "10%"}, "Young's modulus": {"bar": "missed, with an error in a change of 20%, against a bar of 13% and 44% for predicting no change", "least_change_taken_as_resolved": "22%"}, "refractive index": {"bar": "missed, with an error in a change of 11%, against a bar of 3.5% and 22% for predicting no change", "least_change_taken_as_resolved": "13%"}, "mean bond length": {"bar": "missed, with an error in a change of 2.7% among films, against a bar of 2% and 22% for predicting no change", "least_change_taken_as_resolved": "4%"}, "mean coordination number": {"bar": "missed, with an error in a change of 13% (15% among films), against a bar of 10% and 69% for predicting no change", "least_change_taken_as_resolved": "17%"}}, "failed": {"Tauc gap, between like materials": "an error in a change of 29%, against a bar of 9% and 24% for predicting no change"}}, "remarks": ["Tauc's line is fitted to the cells' mean r²SCAN spectrum of independent electrons, raised by that much, where α is 100,000 to 400,000 cm⁻¹."], "density_g_per_cm3": {"mean": 4.814, "standard_error": 0.03, "cells": 6}, "youngs_modulus_gpa": {"mean": 18.548, "standard_error": 0.813, "cells": 6}, "refractive_index": {"mean": 2.919, "standard_error": 0.039, "cells": 4}, "static_dielectric_constant": {"mean": 15.549, "standard_error": 0.132, "cells": 2}, "tauc_gap_ev": {"mean": 1.399, "standard_error": 0.077, "cells": 4}, "mean_coordination": {"mean": 2.607, "standard_error": 0.038, "cells": 6}, "mean_bond_length_angstrom": {"mean": 2.547, "standard_error": 0.007, "cells": 6}, "formation_energy_ev_per_atom": {"mean": -0.157, "standard_error": 0.004, "cells": 6}, "reuss_lower_bound_on_youngs_modulus_gpa": 16.525, "neighbours": {"Ge": {"Se": {"number": 4.0, "median_distance_angstrom": 2.377}}, "In": {"Se": {"number": 4.667, "median_distance_angstrom": 2.686}}, "Sb": {"Se": {"number": 3.321, "median_distance_angstrom": 2.648}}, "Se": {"Ge": {"number": 0.27, "median_distance_angstrom": 2.377}, "In": {"number": 0.441, "median_distance_angstrom": 2.686}, "Sb": {"number": 0.628, "median_distance_angstrom": 2.648}, "Se": {"number": 0.842, "median_distance_angstrom": 2.36}}}, "spectrum": {"note": "Near and below the gap it includes the defect states that so fast a quench leaves.", "photon_energy_ev": [0.4, 0.9, 1.4, 1.9, 2.4, 2.9, 3.4, 3.9, 4.4], "epsilon_2": [0.0, 1.414, 1.114, 2.208, 5.255, 7.657, 9.375, 10.042, 9.578]}, "notes_on_the_results": {"remarks": ["Cell 1 gave no response to a field. Its gap in r²SCAN is under 0.25 eV, which is too narrow for a finite field.", "Cell 2 gave no response to a field. Its gap in r²SCAN is under 0.25 eV, which is too narrow for a finite field.", "HSE06's highest filled and lowest empty levels at Γ, which may be a defect's, lie 0.33, 0.13, 0.62, 1.59 eV apart in the cells. It puts the six levels on each side of the gap 0.45 eV further apart, on average, than r²SCAN does.", "The cells' own indices are 2.996, 2.838, 2.866, 2.974, and those cells' mean density is 4.783 g/cm³."]}, "run_times": ["melt and quench on a learned NEP in LAMMPS, and an anneal on PET-MAD-S 1.6, 6 runs (97 to 103 atoms): 1,058 to 1,696 s each on 4 vCPUs (AMD EPYC).", "r²SCAN+rVV10 relaxation in VASP, 6 runs (97 to 103 atoms): 881 to 2,306 s each on 16 vCPUs (AMD EPYC).", "r²SCAN response to a field in VASP, with no result, 2 runs: 91 to 153 s each on 16 vCPUs (AMD EPYC).", "r²SCAN+rVV10 elastic constants in VASP, 6 runs (97 to 103 atoms): 816 to 1,645 s each on 16 vCPUs (AMD EPYC).", "HSE06 levels in VASP, 4 runs (97 to 103 atoms): 178 to 279 s each on 16 vCPUs (AMD EPYC, Intel Xeon).", "r²SCAN optical spectrum in VASP, 4 runs (97 to 103 atoms): 672 to 1,467 s each on 16 vCPUs (AMD EPYC).", "r²SCAN response to a field in VASP, 2 runs (97 to 103 atoms): 2,506 to 4,132 s each on 16 vCPUs (AMD EPYC).", "r²SCAN+rVV10 force constants in VASP, 2 runs (97 to 103 atoms): 899 to 1,086 s each on 16 vCPUs (AMD EPYC, Intel Xeon)."]}